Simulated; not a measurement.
{"formula": "MnAl2O4", "space_group": "Fd-3m", "property": "relaxed structure and ground state", "method": {"name": "vdW-DF-cx", "program": "VASP 6.6.1", "in_general": "The crystal is relaxed with density functional theory in VASP, a plane-wave PAW code, using vdW-DF-cx, a nonlocal van der Waals functional, with spin. DFT starts from a learned potential's guess (PET-MAD or PET-OMat) where that lies near the starting structure, and from the starting structure too where the guess goes far. A few collinear magnetic orders are tried wherever a moment survives, and the relaxation keeps the starting symmetry unless such an order lowers it. All this is at 0 K, for perfectly ordered crystals, without zero-point energy, spin–orbit coupling or a Hubbard U. VASP gives the energies, forces and stresses, and our own optimiser moves the atoms and the cell, with the stress corrected for the finite cutoff.", "caveats": ["This functional's exchange is a GGA's, which makes a magnetic insulator's gap far too narrow, or closes it. In our test rev-vdW-DF2 gave NiCl₂ 1.0 eV, where HSE06 gave 4.2."]}, "notes": ["This functional's exchange is a GGA's, which makes a magnetic insulator's gap far too narrow, or closes it. In our test rev-vdW-DF2 gave NiCl₂ 1.0 eV, where HSE06 gave 4.2."], "values": {"volume_Å3_per_atom": 9.89, "density_g_per_cm3": 4.15, "formation_energy_eV_per_atom": -2.689, "band_gap_eV": 2.44, "least_direct_gap_eV": 2.44, "magnetic_order": "antiferromagnetic", "net_spin_moment_μB_per_formula_unit": 0.0, "largest_atomic_spin_moment_μB": 3.84}, "structure": {"origin_choice": 2, "cell": {"a": 8.213}, "sites": [["Mn", "8a", 0.125, 0.125, 0.125], ["Al", "16d", 0.5, 0.5, 0.5], ["O", "32e", 0.2659, 0.2659, 0.2659]], "relaxed_in": "vdW-DF-cx", "starting_structure": "a calculated one from the Materials Project", "before_relaxation": {"space_group": "Fd-3m", "origin_choice": 2, "cell": {"a": 8.187}, "sites": [["Mn", "8a", 0.125, 0.125, 0.125], ["Al", "16d", 0.5, 0.5, 0.5], ["O", "32e", 0.2664, 0.2664, 0.2664]]}}, "notes_on_the_results": {"notes": ["Relaxed MnAl₂O₄: space group Fd-3m, 14 atoms in the primitive cell, 9.89 Å³ per atom, 4.15 g/cm³", "Neighbours: Mn has 4 O at 2.00 Å [MnO₄ tetrahedron]. Al has 6 O at 1.93 Å [AlO₆ octahedron, angles 82 to 98°]. O has 3 Al at 1.93 Å and 1 Mn at 2.00 Å. The shortest Al–Al distance is 2.90 Å, Mn–Al 3.41 Å and Mn–Mn 3.56 Å.", "Formation energy: −2.689 eV per atom, from antiferromagnetic fcc Mn (space group Fm-3m, not its usual form), fcc Al (space group Fm-3m) and O₂ molecules.", "Magnetism: antiferromagnetic, with no net moment. Spins are opposed in all of the Mn–Mn pairs at 3.56 Å. The spins form alternating (100) layers, 2.1 Å apart. The moments within atomic spheres, whose radii are about 0.4 of each atom's shortest bond and so grow with it, are Mn ±3.84, O ±0.05 μB.", "This is the lowest state found from five collinear starts. On the structure relaxed from parallel spins, rougher runs with fewer k-points give the states these energies in meV per Mn, by the share of Mn–Mn pairs that are opposed: this order (all at 3.56 Å), −52; 3/4 at 3.56 Å, −42; half at 3.56 Å, −31; 1/4 at 3.56 Å, −17.4; parallel, 0. With the full k-points, and relaxed only where that promised a gain, this state lies 52 meV per Mn below parallel spins. This order promised next to none, so its structure is the one to which the parallel start relaxed.", "Band gap (vdW-DF-cx): 2.44 eV, direct, at Γ. The valence bands are as high at a point near k = (0.29, 0.29, 0), to within 0.01 eV. Here k is in the reciprocal axes of the conventional cell."]}, "run_times": {"this_calculation": ["VASP, vdW-DF-cx single point, 6 runs (14 atoms, spin-polarised): from 26 s (3×3×3 k-mesh, light settings) to 73 s (5×5×5 k-mesh) on 16 vCPUs (AMD EPYC), summing to 4.7 min.", "VASP, vdW-DF-cx single point, 3 runs (28 atoms, 32 k-points, spin-polarised, light settings): 78 s to 2.0 min each on 32 vCPUs, summing to 5.0 min.", "The learned potential PET-OMat, finite-difference Hessian to precondition DFT's relaxation (14 atoms): 11 s on 4 vCPUs (AMD EPYC).", "VASP, vdW-DF-cx relaxation (14 atoms, 4×4×4 k-mesh, spin-polarised, 3 steps): 2.3 min on 16 vCPUs (AMD EPYC).", "VASP, vdW-DF-cx single point with band energies (14 atoms, 5×5×5 k-mesh, bands at 42 k-points, spin-polarised): 91 s on 16 vCPUs (AMD EPYC).", "Together these used 4.9 vCPU-hours."]}}